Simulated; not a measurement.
{"formula": "Cu2AuAl", "space_group": "I4/mmm", "property": "Bader charges", "method": {"name": "r²SCAN, with Bader's analysis of the density", "program": "our DFT code", "known_error": "In our tests on over 100 crystals, our DFT code's and VASP's mean charges of an element differed by 0.01 e in the median, and by about 0.3 e at most, in perchlorates, where our DFT code's match a calculation with all the electrons."}, "notes": ["A Bader charge is not an oxidation state: in a salt it's usually smaller, and in an alloy it also counts how the atoms share the space.", "Our own script averages the atoms' charges, and gives any maximum of the density on a bond between two like atoms of a non-metal or metalloid to those atoms.", "Electrons between the atoms, as in an electride, count as an atom's unless the density has a maximum there.", "The values leave out spin–orbit coupling."], "values": {"mean_charges_e": {"Cu": -0.11, "Au": -1.54, "Al": 1.76}, "mean_basin_volumes_Å3": {"Cu": 12.7, "Au": 22.0, "Al": 7.0}}, "structure": {"cell": {"a": 3.719, "c": 7.865}, "sites": [["Cu", "4d", 0, 0.5, 0.25], ["Au", "2a", 0, 0, 0], ["Al", "2b", 0, 0, 0.5]], "relaxed_in": "r²SCAN", "starting_structure": "a calculated one from the Alexandria database"}, "ground_state": {"method": "r²SCAN", "program": "our DFT code", "energy_above_hull_meV_per_atom": 0, "magnetic_order": "none"}, "run_times": {"this_property": ["Our DFT code, r²SCAN single point with Bader charges (4 atoms, 3,888 k-points): 16 s on 4 vCPUs (AMD EPYC)."]}}